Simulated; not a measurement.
{"formula": "AgPtSbO6", "space_group": "P-31c", "property": "altermagnetism and spin splitting", "method": {"name": "r²SCAN", "program": "dft", "known_error": "Its classing of a given order agreed with a second analysis for all 137 antiferromagnets in our tests, and r²SCAN overstated the largest splitting by 40% in the one metal that we set against photoemission (Yang et al., arXiv:2405.12575)."}, "notes": ["These values belong to the calculated collinear order, which may well not be the real one, and another order would have others.", "In the calculated order, spins are opposed in all of the Ag–Ag pairs at 4.59 Å and in none at 5.23 Å. The real crystal's pattern can be another.", "The remaining notes are on the crystal's structure and ground state.", "Without a U, r²SCAN can turn an insulating oxide or halide with moments into a metal.", "r²SCAN can give a metal moments that are too large, or that the real one lacks, and can choose the wrong order."], "values": {"is_altermagnet": true, "largest_spin_moment_within_a_sphere_μB": 0.45, "wave_type": "g", "mean_splitting_in_the_top_1_eV_of_filled_states_eV": 0.03, "mean_splitting_in_the_bottom_1_eV_of_empty_states_eV": 0.027, "largest_splitting_in_those_filled_states_eV": 0.158, "largest_spin_polarisation_of_a_current_percent": 0, "is_clearly_below_other_sorts_of_order": null, "best_other_order_less_best_altermagnet_meV_per_magnetic_atom": 11}, "structure": {"cell": {"a": 5.234, "c": 9.184}, "sites": [["Ag", "2b", 0, 0, 0], ["Pt", "2c", "1/3", "2/3", 0.25], ["Sb", "2d", "2/3", "1/3", 0.25], ["O", "12i", 0.003, 0.365, 0.1325]], "relaxed_in": "r²SCAN", "starting_structure": "a calculated one from the Alexandria database"}, "ground_state": {"method": "r²SCAN", "program": "dft", "energy_above_hull_meV_per_atom": 93, "magnetic_order": "antiferromagnetic"}, "notes_on_the_results": {"notes": ["It is an altermagnet, of g-wave type. No translation or inversion takes one spin's atoms to the other's, but a twofold rotation does. So the two spins' bands are split, with a sign that changes across four surfaces through Γ. Of the orders that were searched, the best that isn't an altermagnet lies 11 meV per Ag higher. That compares the best order of each sort on the structure and k-points of the search's rougher runs, and so leaves out what each gains by relaxing. An order that alternates from cell to cell is no altermagnet. For each of the 3 distinct ways to double the cell, the one that is most like this order was also run, with no atom moved from this order's own relaxed structure. The lowest of those, which alternates across the (001) planes, lies 22 meV per Ag higher. The energy that is given for the best other order counts the lowest of the doubled cells too.", "The splittings leave out spin–orbit coupling, and are between each band and the same band of the other spin at its k-point. A mean splitting is over a mesh of 1,009 k-points that is skewed to keep off the planes where symmetry allows no splitting. The largest splitting found in the top 1 eV of the filled states is 0.16 eV, between −0.78 and −0.63 eV from the Fermi level, at a point near k = (0.46, −0.15, 0.14). Bands are paired in order of energy, which understates a splitting where they cross. By its symmetry, a current is unpolarised in every direction. Here k is in the reciprocal axes of the conventional cell."]}, "run_times": {"this_property": ["r²SCAN single point with band energies (18 atoms, 600 k-points, bands at 504 k-points, spin-polarised): 55 s on 16 vCPUs (AMD EPYC).", "r²SCAN single point, 4 runs (spin-polarised): from 13 s (18 atoms, 192 k-points) to 63 s (36 atoms, 96 k-points) on 16 vCPUs (AMD EPYC), summing to 2.6 min.", "Together these used 56 vCPU-minutes."]}}